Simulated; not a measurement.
{"formula": "Ti2Ta4W3", "space_group": "P-3m1", "property": "magnetic moments under pressure", "method": {"name": "r²SCAN, from cells of slightly less and more volume with the shape and atoms relaxed, at 0 K", "program": "dft", "known_error": "In our tests of r²SCAN on three strongly magnetic metals, the net moment's fall with pressure was within 12% of the measured one in two of them, but three times too small in YFe₂, and in 29 crystals whose d ln m/d ln V was 1 or more, another meta-GGA found no magnetic order in half, and typically differed by a factor of two in the rest."}, "notes": ["The values leave out spin–orbit coupling."], "caution": "The crystal's structure or ground state is in some doubt; see the notes after the results.", "values": {"log_moment_slope_with_log_volume": 4.29, "hydrostatic_bulk_modulus_GPa": 210}, "structure": {"cell": {"a": 4.554, "c": 8.475}, "sites": [["Ti", "2d", "1/3", "2/3", 0.2291], ["Ta", "2c", 0, 0, 0.3323], ["Ta", "2d", "1/3", "2/3", 0.8891], ["W", "1a", 0, 0, 0], ["W", "2d", "1/3", "2/3", 0.5564]], "relaxed_in": "r²SCAN", "starting_structure": "a calculated one from the Alexandria database"}, "ground_state": {"method": "r²SCAN", "program": "dft", "energy_above_hull_meV_per_atom": 47, "magnetic_order": "antiferromagnetic"}, "notes_on_the_results": {"notes": ["With 2% less and more volume (steps of 0.02 in ln V), and the shape and atoms relaxed, in the same magnetic order, the pressure changes by +4.36 and −4.05 GPa, which is a bulk modulus of 210 GPa. Each 1% of volume changes a by 0.30% and c by 0.40%.", "The integral of the spin density's size, which is 0.27 μB per atom, changes by −8.89% when squeezed and by +8.27% when stretched, so d ln m/d ln V is 4.29.", "The remaining notes are on the crystal's structure and ground state.", "DFT often gives a metal weak moments that the real one lacks, so this one's may not be real."]}, "run_times": {"this_property": ["r²SCAN relaxation in a fixed cell, 7 runs (9 atoms, 726 k-points, spin-polarised): from 20 s (2 steps) to 53 s (3 steps) on 16 vCPUs, summing to 4.0 min."]}}